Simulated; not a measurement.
{"material": "amorphous AlHoO₃ on monolayer MoSe₂", "family": "amorphous insulators on monolayer channels", "design": {"channel": "MoSe2", "host": "Al", "guest": "Ho", "share": 0.5, "nitrogen": 0}, "what": "one periodic stack of amorphous AlHoO₃ and monolayer MoSe₂, with two interfaces", "formula": "Al26Ho26Mo12H8O82Se24", "method": "A stack is periodic, with one perfect trigonal prismatic sheet of 12 formula units between the two faces of a film of the insulator. The film was melted and quenched alone by the learned potential PET-MAD, with every mass set to 25 u, and four hydrogens on each face, which extra anions balance (two H₂O in an oxide). Restraints kept it within 21 Å, the anions apart, and each hydrogen on an anion near its face. That potential, with D3's dispersion, laid the sheet on the film and set the stack's height. Then r²SCAN+rVV10 relaxed its atoms for up to about eight steps at Γ, and r²SCAN at one other k-point lined up the sheet and the film's middle by the potentials at their atoms. The insulator's edges are medians over 6 cells of the glass alone, which PET-MAD quenched and r²SCAN relaxed. They are from PBE0 with 1/ε∞ of exact exchange, in one snapshot of PET-MAD's zero-point and 300 K vibrations. The sheet is cut from the 2H crystal, as r²SCAN+rVV10 relaxes that. Its edges are the free sheet's in HSE06, each moved as spin–orbit coupling moves r²SCAN's. The code is our DFT code, but for the crystal, the spin–orbit shifts and the glass's ε∞, which are VASP's.", "check_against_measurements": {"summary": "This method failed its check, against 20 barriers for holes by photoemission on MoS₂ and WS₂ of one or more layers. A change of insulator was 1.31 eV off (root mean square), where 0.5 was allowed and predicting no change gives 1.28. The values were 1.0 eV off, and the worst, one each of TiO₂ and ZnO, 2.5 eV. Three changes of channel on silica were 0.95 eV off, against 0.57. Six conduction edges by internal photoemission were from 0.4 eV too low to 1.4 eV too high. These figures are from before hydrogen was tethered to the anions in the melt. The channel's gap, which the barrier for electrons subtracts, is unchecked, as are the density, the permittivity and the bonds.", "properties": {}}, "known_limit": "Where our DFT code holds a lanthanide's 4f shell in the core, it uses pslibrary's PAW files with an added f projector. That projector was set by agreement with VASP, so a repeat in VASP isn't wholly independent.", "caveats": ["The barriers rest on the dipoles of the film's faces, which the potential and the assumed amount of hydrogen set, and the standard errors leave that out. The potential feels no long-range field, and nothing keeps a film unpolarised. So a stack's barriers are for the film's middle, between faces whose own can differ by 2 eV. An insulator that is grown on a sheet may meet it quite differently, and its screening of the sheet's gap isn't included.", "A stack has a gap if r²SCAN gives it over 0.3 eV at its one k-point. The others are averaged in, and the mean is unsound if they are the majority.", "The learned potential treated Ho as Y. DFT has Ho with its 4f shell in the core, so the edges leave out any 4f levels.", "By our own rule, a cell is partly crystallised if its cations' strongest Bragg peak is over half a perfect crystal's. Glassy ones have 0.15 to 0.4 of it, and some lie between.", "The hybrid's gaps of these glasses can miss those of real films by about 2 eV either way. Silica's is 9.9 eV against a measured 8.9 (Afanas'ev and Stesmans, 2000).", "The quick quench leaves defects in some films, such as molecules of water, or silicon with under four anions."], "this_stack": {"electron_barrier_ev": 2.1, "hole_barrier_ev": 2.471, "r2scan_gap_at_one_k_point_ev": 1.803}, "mean_of_all_stacks": {"electron_barrier_ev": 2.494, "hole_barrier_ev": 2.077, "percent_with_a_gap": 100.0}, "partly_crystallised": false, "strongest_bragg_peak_of_the_cations": 0.177, "closest_pair_across_without_hydrogen": {"atoms": "Se–O", "angstrom": 2.77}, "hydrogens_on_no_anion": 0, "oxygens_with_two_or_more_hydrogens": 0, "quench_ps": 15.0, "structure_from_learned_potential": {"lattice_angstrom": [[11.46, 0.0, 0.0], [-5.73, 9.924, 0.0], [0.0, 0.0, 24.867]], "sites_fractional": [["Mo", 0.159, 0.6775, 0.071], ["Se", 0.8244, 0.3458, 0.0045], ["Se", 0.8253, 0.3464, 0.1355], ["Mo", 0.3253, 0.011, 0.0716], ["Se", 0.9932, 0.6782, 0.0042], ["Se", 0.9923, 0.6781, 0.1374], ["Mo", 0.1579, 0.1759, 0.0716], ["Se", 0.8258, 0.8428, 0.0036], ["Se", 0.8251, 0.8453, 0.1365], ["Mo", 0.3252, 0.5119, 0.0713], ["Se", 0.9943, 0.1776, 0.0044], ["Se", 0.9881, 0.1754, 0.1352], ["Mo", 0.4916, 0.8446, 0.0707], ["Se", 0.1593, 0.511, 0.0039], ["Se", 0.1573, 0.5095, 0.1375], ["Mo", 0.4929, 0.3449, 0.0714], ["Se", 0.1594, 0.0114, 0.0045], ["Se", 0.1578, 0.0107, 0.1383], ["Mo", 0.6578, 0.6783, 0.0703], ["Se", 0.3252, 0.344, 0.0052], ["Se", 0.3248, 0.3438, 0.1376], ["Mo", 0.824, 0.01, 0.0691], ["Se", 0.4907, 0.6775, 0.004], ["Se", 0.4923, 0.679, 0.1374], ["Mo", 0.6574, 0.1777, 0.0704], ["Se", 0.3252, 0.8447, 0.0046], ["Se", 0.3253, 0.8439, 0.1376], ["Mo", 0.825, 0.5136, 0.0706], ["Se", 0.4908, 0.1777, 0.0044], ["Se", 0.4928, 0.1786, 0.1379], ["Mo", 0.9928, 0.8445, 0.0708], ["Se", 0.6574, 0.5108, 0.004], ["Se", 0.6583, 0.5138, 0.1373], ["Mo", 0.9918, 0.3441, 0.07], ["Se", 0.6576, 0.0116, 0.0032], ["Se", 0.6597, 0.0119, 0.1366], ["Al", 0.5822, 0.037, 0.6209], ["O", 0.2542, 0.2599, 0.4758], ["Ho", 0.5587, 0.0873, 0.4342], ["Ho", 0.6608, 0.9633, 0.3327], ["O", 0.7093, 0.3162, 0.4545], ["Ho", 0.6572, 0.2551, 0.2876], ["O", 0.793, 0.0091, 0.5415], ["Al", 0.0823, 0.4339, 0.3681], ["O", 0.5713, 0.0913, 0.5539], ["Al", 0.5211, 0.6564, 0.4841], ["Al", 0.3854, 0.611, 0.8198], ["O", 0.1729, 0.0431, 0.2949], ["O", 0.9345, 0.4343, 0.3869], ["O", 0.2938, 0.7062, 0.8402], ["O", 0.804, 0.4049, 0.6252], ["Ho", 0.8744, 0.0012, 0.4585], ["O", 0.4776, 0.2539, 0.5316], ["O", 0.5609, 0.7066, 0.8299], ["Ho", 0.9869, 0.6645, 0.3793], ["Al", 0.6777, 0.4317, 0.4194], ["O", 0.3406, 0.9704, 0.4903], ["O", 0.8358, 0.2379, 0.2471], ["O", 0.0479, 0.226, 0.5654], ["Ho", 0.6618, 0.566, 0.2922], ["O", 0.2606, 0.4468, 0.8349], ["O", 0.0859, 0.6844, 0.457], ["O", 0.3897, 0.1234, 0.3957], ["O", 0.7544, 0.2264, 0.8222], ["Al", 0.1938, 0.1212, 0.7252], ["Al", 0.8575, 0.1347, 0.8584], ["O", 0.6567, 0.1485, 0.3558], ["O", 0.5156, 0.0191, 0.2676], ["O", 0.701, 0.5128, 0.5384], ["Al", 0.1865, 0.2592, 0.4095], ["Ho", 0.3656, 0.4453, 0.7049], ["O", 0.315, 0.3263, 0.361], ["Ho", 0.2279, 0.8735, 0.6743], ["O", 0.3737, 0.6223, 0.7483], ["O", 0.7122, 0.8275, 0.7338], ["O", 0.4011, 0.6241, 0.4354], ["O", 0.6445, 0.0315, 0.7417], ["O", 0.7579, 0.6067, 0.6675], ["Ho", 0.9523, 0.6094, 0.639], ["Al", 0.6088, 0.0669, 0.8076], ["O", 0.9708, 0.1722, 0.8029], ["O", 0.0442, 0.8598, 0.6324], ["O", 0.9565, 0.5259, 0.798], ["O", 0.7749, 0.1608, 0.632], ["Al", 0.6738, 0.8582, 0.5707], ["Ho", 0.4081, 0.5768, 0.3463], ["O", 0.0201, 0.9944, 0.7322], ["O", 0.2122, 0.6006, 0.3609], ["Al", 0.7424, 0.2797, 0.6746], ["O", 0.2072, 0.1852, 0.791], ["O", 0.1647, 0.6322, 0.6507], ["Al", 0.4527, 0.2886, 0.3663], ["O", 0.4439, 0.2228, 0.296], ["O", 0.2508, 0.2239, 0.6673], ["O", 0.7759, 0.8958, 0.3832], ["O", 0.443, 0.4962, 0.5231], ["O", 0.95, 0.4011, 0.5031], ["O", 0.6241, 0.9006, 0.6313], ["O", 0.0724, 0.3229, 0.3199], ["Ho", 0.3299, 0.0034, 0.3194], ["O", 0.3171, 0.0712, 0.6036], ["O", 0.7703, 0.4683, 0.2549], ["O", 0.0314, 0.7023, 0.7201], ["O", 0.4822, 0.8997, 0.3933], ["O", 0.1868, 0.8515, 0.3757], ["O", 0.409, 0.8916, 0.6358], ["O", 0.5328, 0.7619, 0.2921], ["O", 0.8514, 0.7381, 0.7983], ["O", 0.6986, 0.7437, 0.4704], ["Ho", 0.0265, 0.9721, 0.8182], ["Al", 0.8283, 0.3639, 0.7777], ["O", 0.4425, 0.0003, 0.8245], ["Ho", 0.8613, 0.832, 0.673], ["O", 0.4297, 0.5883, 0.6397], ["O", 0.7082, 0.3707, 0.7338], ["Al", 0.6486, 0.472, 0.7093], ["O", 0.9484, 0.8334, 0.4239], ["Ho", 0.3486, 0.6966, 0.5958], ["Ho", 0.8681, 0.7206, 0.5105], ["Al", 0.7618, 0.7317, 0.4002], ["O", 0.3051, 0.8062, 0.7429], ["Ho", 0.1692, 0.974, 0.445], ["O", 0.7997, 0.5947, 0.4291], ["O", 0.6862, 0.994, 0.8502], ["Al", 0.1497, 0.3044, 0.798], ["O", 0.607, 0.6208, 0.3675], ["Al", 0.6754, 0.6993, 0.7838], ["O", 0.9265, 0.0417, 0.6424], ["O", 0.9802, 0.6403, 0.5551], ["Al", 0.8657, 0.3172, 0.4413], ["O", 0.7496, 0.7618, 0.5869], ["Ho", 0.8635, 0.1067, 0.7206], ["Ho", 0.5159, 0.8258, 0.7118], ["O", 0.5101, 0.3812, 0.4321], ["Ho", 0.5898, 0.5488, 0.598], ["Ho", 0.7121, 0.3338, 0.5469], ["Al", 0.0527, 0.5791, 0.5118], ["Ho", 0.169, 0.3883, 0.5117], ["Ho", 0.2984, 0.7451, 0.4296], ["O", 0.8669, 0.0433, 0.2925], ["O", 0.155, 0.3741, 0.7335], ["Ho", 0.9718, 0.9538, 0.3314], ["O", 0.2117, 0.5962, 0.5276], ["Al", 0.4107, 0.1871, 0.66], ["O", 0.8052, 0.1446, 0.443], ["O", 0.5199, 0.7627, 0.5362], ["Al", 0.4116, 0.0794, 0.5454], ["Ho", 0.2763, 0.2667, 0.2697], ["Ho", 0.1528, 0.5728, 0.7354], ["O", 0.4474, 0.4809, 0.2754], ["O", 0.1149, 0.3602, 0.4265], ["O", 0.8808, 0.3068, 0.7203], ["O", 0.3136, 0.0695, 0.7142], ["O", 0.0998, 0.2279, 0.2279], ["O", 0.5763, 0.5369, 0.7529], ["O", 0.0341, 0.9584, 0.5168], ["O", 0.9187, 0.0157, 0.8827], ["Ho", 0.1111, 0.0622, 0.593], ["Al", 0.4278, 0.3479, 0.4927], ["Al", 0.9715, 0.21, 0.27], ["Al", 0.9776, 0.69, 0.7868], ["O", 0.5108, 0.3745, 0.664], ["O", 0.564, 0.1691, 0.6567], ["O", 0.8595, 0.7276, 0.3282], ["O", 0.6385, 0.3946, 0.3501], ["Al", 0.8845, 0.1261, 0.5924], ["O", 0.1255, 0.8349, 0.8184], ["O", 0.0685, 0.0907, 0.404], ["O", 0.9203, 0.2575, 0.9075], ["Al", 0.2948, 0.8586, 0.8083], ["H", 0.4986, 0.9831, 0.2315], ["H", 0.4984, 0.7507, 0.2561], ["H", 0.7937, 0.1758, 0.2175], ["H", 0.832, 0.4929, 0.2252], ["H", 0.2369, 0.664, 0.871], ["H", 0.8852, 0.9687, 0.9165], ["H", 0.6511, 0.8965, 0.8515], ["H", 0.8942, 0.3241, 0.9021]]}, "structure_after_r2scan": {"lattice_angstrom": [[11.46, 0.0, 0.0], [-5.73, 9.924, 0.0], [0.0, 0.0, 24.867]], "sites_fractional": [["Mo", 0.0904, 0.6162, 0.0692], ["Se", 0.7572, 0.2834, 0.0023], ["Se", 0.7526, 0.2824, 0.1345], ["Mo", 0.2556, 0.9499, 0.0685], ["Se", 0.9242, 0.6177, 0.0022], ["Se", 0.924, 0.6172, 0.1352], ["Mo", 0.0899, 0.1169, 0.0704], ["Se", 0.7573, 0.7848, 0.0022], ["Se", 0.7556, 0.7822, 0.1362], ["Mo", 0.2562, 0.4501, 0.0696], ["Se", 0.9233, 0.1166, 0.0041], ["Se", 0.9235, 0.1162, 0.1374], ["Mo", 0.423, 0.7833, 0.0689], ["Se", 0.0895, 0.4493, 0.0029], ["Se", 0.0903, 0.4497, 0.1369], ["Mo", 0.4239, 0.2841, 0.0673], ["Se", 0.0891, 0.9512, 0.0023], ["Se", 0.0901, 0.9498, 0.1365], ["Mo", 0.5891, 0.6167, 0.0684], ["Se", 0.2542, 0.2831, 0.0021], ["Se", 0.2601, 0.284, 0.1358], ["Mo", 0.7563, 0.9501, 0.0697], ["Se", 0.4216, 0.6162, 0.002], ["Se", 0.4235, 0.6172, 0.136], ["Mo", 0.5878, 0.1154, 0.0681], ["Se", 0.2561, 0.7826, 0.002], ["Se", 0.2568, 0.784, 0.1358], ["Mo", 0.7558, 0.4512, 0.0685], ["Se", 0.4221, 0.1155, 0.0009], ["Se", 0.4219, 0.1178, 0.1346], ["Mo", 0.9235, 0.7841, 0.0692], ["Se", 0.5905, 0.4515, 0.0008], ["Se", 0.5881, 0.45, 0.1348], ["Mo", 0.9236, 0.283, 0.0699], ["Se", 0.5902, 0.9494, 0.002], ["Se", 0.589, 0.9505, 0.1359], ["Al", 0.5988, 0.048, 0.6213], ["O", 0.2733, 0.2808, 0.4794], ["Ho", 0.548, 0.1099, 0.4333], ["Ho", 0.7015, 0.0019, 0.3517], ["O", 0.7308, 0.3224, 0.4542], ["Ho", 0.6524, 0.2628, 0.2856], ["O", 0.8088, 0.0212, 0.5414], ["Al", 0.1117, 0.4575, 0.3698], ["O", 0.5888, 0.1053, 0.555], ["Al", 0.5425, 0.6652, 0.4875], ["Al", 0.404, 0.6221, 0.8185], ["O", 0.1743, 0.0867, 0.289], ["O", 0.9591, 0.4523, 0.3861], ["O", 0.3114, 0.7166, 0.8379], ["O", 0.827, 0.4137, 0.624], ["Ho", 0.9009, 0.0143, 0.4617], ["O", 0.5006, 0.2709, 0.5346], ["O", 0.5797, 0.7176, 0.8286], ["Ho", 0.0046, 0.6815, 0.3806], ["Al", 0.6981, 0.4391, 0.4191], ["O", 0.3573, 0.9951, 0.4904], ["O", 0.8487, 0.2652, 0.2567], ["O", 0.0636, 0.239, 0.5654], ["Ho", 0.6716, 0.577, 0.296], ["O", 0.2801, 0.4573, 0.8331], ["O", 0.1219, 0.7175, 0.4549], ["O", 0.3859, 0.134, 0.3916], ["O", 0.7749, 0.2378, 0.8218], ["Al", 0.2103, 0.1313, 0.7246], ["Al", 0.8761, 0.1472, 0.8561], ["O", 0.6492, 0.1615, 0.356], ["O", 0.4931, 0.0488, 0.2595], ["O", 0.7272, 0.5266, 0.5417], ["Al", 0.2064, 0.2745, 0.4128], ["Ho", 0.3849, 0.4578, 0.7041], ["O", 0.3341, 0.3546, 0.3652], ["Ho", 0.2447, 0.8845, 0.6735], ["O", 0.3929, 0.6347, 0.7471], ["O", 0.7314, 0.8405, 0.7324], ["O", 0.4186, 0.6259, 0.4402], ["O", 0.6608, 0.0394, 0.7421], ["O", 0.7796, 0.6172, 0.6669], ["Ho", 0.972, 0.6192, 0.6367], ["Al", 0.6269, 0.0785, 0.8077], ["O", 0.9869, 0.1834, 0.7998], ["O", 0.0624, 0.872, 0.631], ["O", 0.9804, 0.5374, 0.7951], ["O", 0.7907, 0.1674, 0.633], ["Al", 0.6899, 0.8697, 0.5709], ["Ho", 0.4339, 0.6095, 0.3497], ["O", 0.037, 0.0028, 0.731], ["O", 0.2411, 0.6267, 0.3681], ["Al", 0.7622, 0.2899, 0.6741], ["O", 0.2212, 0.1929, 0.7905], ["O", 0.1823, 0.6414, 0.6494], ["Al", 0.4633, 0.3079, 0.3663], ["O", 0.4483, 0.2557, 0.2957], ["O", 0.2709, 0.2367, 0.6677], ["O", 0.8005, 0.9061, 0.3889], ["O", 0.4713, 0.5102, 0.5266], ["O", 0.975, 0.4198, 0.5003], ["O", 0.6396, 0.9106, 0.6317], ["O", 0.1125, 0.3543, 0.3188], ["Ho", 0.3206, 0.0362, 0.3104], ["O", 0.3337, 0.0834, 0.6047], ["O", 0.7532, 0.4706, 0.2482], ["O", 0.0507, 0.7142, 0.7173], ["O", 0.5162, 0.9198, 0.4116], ["O", 0.1632, 0.8858, 0.3623], ["O", 0.4246, 0.9009, 0.6353], ["O", 0.5604, 0.8098, 0.3074], ["O", 0.8708, 0.749, 0.7956], ["O", 0.7171, 0.752, 0.474], ["Ho", 0.0465, 0.9813, 0.8164], ["Al", 0.8499, 0.3742, 0.7765], ["O", 0.4603, 0.0111, 0.8236], ["Ho", 0.881, 0.8419, 0.6724], ["O", 0.4474, 0.5985, 0.6392], ["O", 0.7301, 0.3835, 0.7332], ["Al", 0.6691, 0.4839, 0.7092], ["O", 0.9611, 0.8404, 0.4297], ["Ho", 0.3661, 0.7068, 0.5968], ["Ho", 0.886, 0.7362, 0.5135], ["Al", 0.7798, 0.7401, 0.4033], ["O", 0.3236, 0.8169, 0.7412], ["Ho", 0.1803, 0.9795, 0.4443], ["O", 0.8195, 0.6013, 0.4317], ["O", 0.7031, 0.0073, 0.8515], ["Al", 0.1665, 0.3149, 0.7963], ["O", 0.6211, 0.6288, 0.373], ["Al", 0.6951, 0.7123, 0.7823], ["O", 0.9441, 0.0505, 0.6417], ["O", 0.0057, 0.659, 0.5535], ["Al", 0.8889, 0.3275, 0.4386], ["O", 0.7667, 0.7739, 0.5882], ["Ho", 0.8761, 0.1103, 0.7196], ["Ho", 0.5335, 0.8372, 0.7111], ["O", 0.5289, 0.3798, 0.4347], ["Ho", 0.6118, 0.56, 0.5998], ["Ho", 0.7317, 0.3457, 0.5461], ["Al", 0.0752, 0.6003, 0.5081], ["Ho", 0.1813, 0.4025, 0.5126], ["Ho", 0.3341, 0.7554, 0.4413], ["O", 0.8944, 0.0757, 0.3042], ["O", 0.1767, 0.3889, 0.7323], ["Ho", 0.9916, 0.9661, 0.3359], ["O", 0.2349, 0.617, 0.5249], ["Al", 0.4289, 0.1989, 0.6609], ["O", 0.8403, 0.1574, 0.4319], ["O", 0.5348, 0.7743, 0.5367], ["Al", 0.4304, 0.0957, 0.5473], ["Ho", 0.2755, 0.3088, 0.2736], ["Ho", 0.1733, 0.5853, 0.7337], ["O", 0.4618, 0.5166, 0.2781], ["O", 0.1304, 0.3727, 0.4279], ["O", 0.8976, 0.3119, 0.7198], ["O", 0.3294, 0.0781, 0.7141], ["O", 0.1018, 0.2615, 0.2236], ["O", 0.5953, 0.5502, 0.7513], ["O", 0.0509, 0.9742, 0.5179], ["O", 0.9324, 0.0207, 0.878], ["Ho", 0.1285, 0.0733, 0.5937], ["Al", 0.4469, 0.3612, 0.4951], ["Al", 0.9857, 0.2344, 0.2737], ["Al", 0.9973, 0.7008, 0.7842], ["O", 0.5305, 0.3862, 0.6643], ["O", 0.5817, 0.1798, 0.658], ["O", 0.8677, 0.7361, 0.3322], ["O", 0.6524, 0.408, 0.3501], ["Al", 0.9017, 0.1365, 0.5926], ["O", 0.1439, 0.8458, 0.8158], ["O", 0.0919, 0.1036, 0.4073], ["O", 0.9501, 0.2674, 0.9061], ["Al", 0.3132, 0.8697, 0.8066], ["H", 0.4953, 0.0061, 0.2265], ["H", 0.528, 0.8143, 0.2722], ["H", 0.8497, 0.2765, 0.2181], ["H", 0.8173, 0.5036, 0.2192], ["H", 0.2549, 0.6757, 0.869], ["H", 0.8961, 0.9723, 0.9111], ["H", 0.6703, 0.9108, 0.8534], ["H", 0.9332, 0.341, 0.9025]]}, "definitions": "The barrier for holes is the channel's valence edge less the insulator's, and that for electrons is the insulator's conduction edge less the channel's. By our own rule, the glass's valence edge passes over one filled level for every 20 anions, which in oxides usually puts it 0.2 to 0.7 eV under the highest, and with nitrogen can put it further. Its conduction edge passes over up to as many empty levels that are spread over fewer than ten atoms.", "run_times": ["r²SCAN and HSE06 on the channel in our DFT code, 2 runs (3 to 12 atoms): 10 to 58 s each on 16 vCPUs (AMD EPYC).", "melt, quench and vibrations of the glass with PET-MAD, 6 runs (110 atoms): 1,949 to 2,790 s each on 4 vCPUs (AMD EPYC).", "r²SCAN relaxation of the glass in our DFT code, 6 runs (110 atoms): 90 to 721 s each on 16 vCPUs (AMD EPYC, Intel Xeon).", "levels of the glass in our DFT code, once with HSE06 and twice with dielectric-dependent PBE0, 6 runs (110 atoms): 188 to 344 s each on 16 vCPUs (AMD EPYC).", "melt and quench of the film with PET-MAD, 16 runs (142 atoms): 1,710 to 2,737 s each on 4 vCPUs (AMD EPYC).", "relaxation of the sheet on the film with PET-MAD and D3, 16 runs (178 atoms): 414 to 959 s each on 4 vCPUs (AMD EPYC).", "r²SCAN+rVV10 relaxation of the stack in our DFT code, 16 runs (178 atoms): 90 to 227 s each on 16 vCPUs (AMD EPYC, Intel Xeon)."]}